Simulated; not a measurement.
{"formula": "Cu2Se3O6", "space_group": "P-1", "property": "band gap and magnetic moments under pressure", "method": {"name": "r²SCAN+rVV10, from cells of slightly less and more volume with the shape and atoms relaxed, at 0 K", "program": "dft", "known_error": "In our tests of r²SCAN on nine mostly stiff crystals without moments, the gap's dE/d ln V was on average 1.0 eV from the measured one and its dE/dP 7 meV per GPa, though a soft crystal's error per GPa can be many times that, and those tests say nothing of a magnet's slopes."}, "notes": ["Its molecules, chains or layers are only weakly bound to one another, so the modulus, and any slope per GPa, is rough.", "The remaining notes are on the crystal's structure and ground state.", "r²SCAN binds monovalent Cu in oxides too weakly against divalent Cu and the metal, by about 0.1 eV for each Cu atom in our test against measurement. So it makes Cu₂O unstable against CuO and Cu, though the real one is stable.", "Without a U, the gap in r²SCAN+rVV10 of a compound with moments on an open d shell can be several times too narrow.", "r²SCAN+rVV10 can choose the wrong magnetic order, or give one to a crystal that really has none."], "values": {"gap_slope_with_pressure_meV_per_GPa": -64.6, "gap_slope_with_log_volume_eV": 1.6, "least_direct_gap_slope_with_log_volume_eV": 1.42, "log_moment_slope_with_log_volume": -0.01, "hydrostatic_bulk_modulus_GPa": 24.8}, "structure": {"cell": {"a": 5.773, "b": 6.412, "c": 9.527, "alpha": 90.26, "beta": 91.57, "gamma": 107.16}, "sites": [["Cu", "2i", 0.0631, 0.3251, 0.4084], ["Cu", "2i", 0.2957, 0.6055, 0.0315], ["Se", "2i", 0.0678, 0.9302, 0.8622], ["Se", "2i", 0.3885, 0.8243, 0.3489], ["Se", "2i", 0.3864, 0.4846, 0.6935], ["O", "2i", 0.0478, 0.6709, 0.9176], ["O", "2i", 0.132, 0.9306, 0.6883], ["O", "2i", 0.1536, 0.645, 0.4333], ["O", "2i", 0.2811, 0.8133, 0.1817], ["O", "2i", 0.3861, 0.3093, 0.3698], ["O", "2i", 0.449, 0.4897, 0.8725]], "relaxed_in": "r²SCAN+rVV10", "starting_structure": "a calculated one from the Alexandria database"}, "ground_state": {"method": "r²SCAN+rVV10", "program": "dft", "energy_above_hull_meV_per_atom": 137, "band_gap_eV": 0.28, "magnetic_order": "antiferromagnetic"}, "notes_on_the_results": {"notes": ["With 1% less and more volume (steps of 0.01 in ln V), and the shape and atoms relaxed, in the same magnetic order, the pressure changes by +0.26 and −0.24 GPa, which is a bulk modulus of 24.8 GPa. Each 1% of volume changes a by 0.11%, b by 0.58% and c by 0.22%, and the angles too.", "The r²SCAN+rVV10 gap changes by −16 meV when squeezed and by +16 meV when stretched, so dE/d ln V is 1.60 eV and dE/dP is −64.6 meV per GPa.", "The least direct gap changes by −14 meV when squeezed and by +15 meV when stretched, so its dE/d ln V is 1.42 eV and its dE/dP is −57.1 meV per GPa.", "The integral of the spin density's size, which is 0.13 μB per atom, changes by +0.01% when squeezed and by −0.01% when stretched, so d ln m/d ln V is −0.01."]}, "run_times": {"this_property": ["r²SCAN+rVV10 relaxation in a fixed cell, 9 runs (44 atoms, 60 k-points, spin-polarised): from 1.8 min (1 step) to 15 min (8 steps) on 16 vCPUs (Intel Xeon), summing to 71 min.", "r²SCAN+rVV10 single point with band energies, 3 runs (44 atoms, 60 k-points, spin-polarised): from 3.7 min (bands at 124 k-points) to 5.1 min (bands at 136 k-points) on 16 vCPUs (Intel Xeon), summing to 13 min.", "Together these used 22 vCPU-hours."]}}